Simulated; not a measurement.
{"formula": "Dy6SbO12", "space_group": "R-3", "property": "magnetic ground state among collinear orders", "method": {"name": "r²SCAN", "program": "our DFT code", "known_error": "On oxides and halides that come out as metals without a U in our tests, it told rightly whether a magnet has a net moment or is an antiferromagnet in 25 of 44, and gave moments to 32 of 38 that have no magnetic order. Its competing phases and elements may have used any of our builds. Put on one zero, their energies agreed within 0.13 meV per atom in nine of ten, but about one magnetic run in fifty ended in another state."}, "notes": ["The moments are spins alone, and a site's is that within a sphere whose radius is about 0.4 of its atom's shortest bond.", "A label such as O1 counts that element's sites, in the structure's order.", "Dy is calculated as trivalent, with its 4f electrons held in the core, so their moment and levels are left out. Its PAW file is pslibrary's, regenerated with an added f projector that was set by agreement with VASP.", "r²SCAN can give a metal moments that are too large, or that the real one lacks, and can choose the wrong order."], "caution": "Some of these results are doubtful; see the notes after them.", "structure": {"cell": {"a": 9.788, "c": 9.276}, "sites": [["Dy", "18f", 0.0488, 0.2596, 0.6495], ["Sb", "3a", 0, 0, 0], ["O", "18f", 0.0366, 0.2233, 0.4008], ["O", "18f", 0.0418, 0.193, 0.8896]], "relaxed_in": "r²SCAN", "starting_structure": "a calculated one from the Alexandria database"}, "values": {"magnetic_order_without_4f_moments": "ferromagnetic", "kind_of_order_is_decided_in_this_method": true, "net_moment_without_4f_moments_μB_per_formula_unit": 1.0, "magnetisation_without_4f_moments_T": 0.045, "site_moments_without_4f_moments_μB": {"O1": 0.16}, "spin_polarisation_at_fermi_level_percent_without_4f_moments": -100, "whole_band_gap_of_the_insulating_spin_eV": 4.66, "list_of_orders": [{"order": "parallel spins", "energy_meV_per_magnetic_atom": 0}, {"order": "no moments", "energy_meV_per_magnetic_atom": 14.3}]}, "ground_state": {"method": "r²SCAN", "program": "our DFT code", "energy_above_hull_meV_per_atom": 22}, "notes_on_the_results": {"notes": ["By their coarse meshes of k-points, the list's energies can be several meV off.", "The polarisation is averaged over about 0.1 eV, and is negative since it favours the minority spin.", "This is the lowest state found from seven collinear starts. The list's distances and energies, per magnetic atom, are from rougher runs with fewer k-points, on the structure relaxed from parallel spins. With the full k-points, and relaxed only where that promised a gain, the best other state lies 14.5 meV per magnetic atom higher. The atoms that count as magnetic here are half of the O.", "The ground state's Fermi level lies about 0.1 eV below a gap of about 4.2 eV, with 1 hole between them for every 19 atoms. It is a half-metal, with its gap in the majority spin. The crystal's carriers and moments are those of holes in its anions' p bands. A functional without exact exchange spreads such holes too far, and so can a hybrid on the same symmetric structure. A real crystal would probably trap them, on single anions or in bonds between two, and not be a magnetic metal.", "Its bands and formation energy have no values with spin–orbit coupling, since VASP, which has to add it for this crystal, doesn't find our DFT code's moments in r²SCAN."]}}